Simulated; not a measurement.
{"formula": "Ba2V4Te3O18", "space_group": "C2/c", "property": "relaxed structure and ground state", "method": {"name": "BEEF-vdW", "program": "VASP 6.6.1", "in_general": "The crystal is relaxed with density functional theory in VASP, a plane-wave PAW code, using BEEF-vdW, a nonlocal van der Waals functional that was trained on molecules, solids and surfaces, with spin. DFT starts from a learned potential's guess (PET-MAD or PET-OMat) where that lies near the starting structure, and from the starting structure too where the guess goes far. A few collinear magnetic orders are tried wherever a moment survives, and the relaxation keeps the starting symmetry unless such an order lowers it. All this is at 0 K, for perfectly ordered crystals, without zero-point energy, spin–orbit coupling or a Hubbard U. VASP gives the energies, forces and stresses, and our own optimiser moves the atoms and the cell, with the stress corrected for the finite cutoff."}, "structure": {"cell": {"a": 20.732, "b": 5.867, "c": 14.936, "beta": 99.25}, "sites": [["Ba", "8f", 0.1653, 0.0841, 0.2975], ["V", "8f", 0.0206, 0.1524, 0.1099], ["V", "8f", 0.227, 0.0435, 0.0928], ["Te", "4e", 0, 0.674, 0.25], ["Te", "8f", 0.1153, 0.3877, 0.9654], ["O", "8f", 0.0403, 0.179, 0.9981], ["O", "8f", 0.0415, 0.1094, 0.6813], ["O", "8f", 0.0544, 0.2513, 0.3854], ["O", "8f", 0.0725, 0.3352, 0.1682], ["O", "8f", 0.0905, 0.2866, 0.843], ["O", "8f", 0.1748, 0.1263, 0.9852], ["O", "8f", 0.1924, 0.16, 0.6445], ["O", "8f", 0.1946, 0.4376, 0.4217], ["O", "8f", 0.2329, 0.2678, 0.1623]], "relaxed_in": "BEEF-vdW", "starting_structure": "a measured one from the Crystallography Open Database", "before_relaxation": {"space_group": "C2/c", "cell": {"a": 19.81, "b": 5.619, "c": 14.817, "beta": 98.87}, "sites": [["Ba", "8f", 0.164, 0.0646, 0.2953], ["V", "8f", 0.0176, 0.0934, 0.1012], ["V", "8f", 0.2258, 0.0166, 0.0868], ["Te", "4e", 0, 0.6253, 0.25], ["Te", "8f", 0.1101, 0.3997, 0.9691], ["O", "8f", 0.0253, 0.1855, 0.9816], ["O", "8f", 0.0456, 0.155, 0.6861], ["O", "8f", 0.0528, 0.2106, 0.3734], ["O", "8f", 0.0802, 0.2718, 0.1486], ["O", "8f", 0.0906, 0.3262, 0.8438], ["O", "8f", 0.1667, 0.1241, 0.9864], ["O", "8f", 0.1944, 0.2002, 0.6409], ["O", "8f", 0.1944, 0.4144, 0.4371], ["O", "8f", 0.237, 0.2387, 0.1606]]}}, "values": {"volume_Å3_per_atom": 16.6, "density_g_per_cm3": 4.26, "formation_energy_eV_per_atom": -2.126, "band_gap_eV": 2.9, "least_direct_gap_eV": 2.95, "magnetic_order": "none"}, "measured": ["Measured at an unlisted temperature: a = 19.810 Å, b = 5.619 Å, c = 14.817 Å and β = 98.87° (Liang et al., Journal of Solid State Chemistry, 2017; COD 1560485). The relaxed volume is 10.0% larger. In the measured cell, the relaxed fractional coordinates put the farthest atom 0.50 Å from its measured place."], "notes_on_the_results": {"notes": ["Relaxed Ba₂V₄Te₃O₁₈: space group C2/c, 54 atoms in the primitive cell, 16.60 Å³ per atom, 4.26 g/cm³", "Neighbours: Ba has 10 O at 2.78 to 3.30 Å. V1 and V2 have 4 O at 1.65 to 1.88 Å [VO₄, with angles of 99 to 122°]. Te1 has 4 O (2 at 1.92 and 2 at 2.16 Å, the nearest two 97° apart). Te2 has 4 O at 1.91 to 2.13 Å. O1 has 1 V at 1.79 Å and 1 Te at 2.10 Å (V–O–Te 124°). O2, O6 and O8 have 1 V at 1.79 to 1.88 Å, 1 Te at 1.92 to 2.13 Å (V–O–Te 127 to 140°) and 1 Ba at 2.78 to 3.07 Å. O3 and O4 have 1 V at 1.66 to 1.67 Å and 1 Ba at 2.90 to 2.99 Å. O5 has 2 Te at 1.91 and 2.16 Å (131° apart) and 1 Ba at 2.82 Å. O7 has 1 V at 1.65 Å and 2 Ba at 2.83 and 3.30 Å. O9 has 1 V at 1.67 Å and 2 Ba at 2.80 and 2.85 Å. The shortest Ba–V distance is 3.51 Å and V–V 3.71 Å.", "DFT ends in this structure both from the starting structure and from a learned potential's guess.", "Formation energy: −2.126 eV per atom, from bcc Ba (space group Im-3m), bcc V (space group Im-3m), trigonal Te (space group P3_121) and O₂ molecules.", "Magnetism: no moments survive from a start with parallel spins.", "Band gap (BEEF-vdW): 2.90 eV, indirect, from a point near k = (1, 0.27, 0) to a point near k = (0, 0.13, 0). The least direct gap is 2.95 eV, at a point near k = (1, 0.13, 0). Here k is in the reciprocal axes of the conventional cell."]}, "run_times": {"this_calculation": ["The learned potential PET-OMat, first guess at the structure, which DFT may not use (54 atoms): 11 s on 4 vCPUs (Intel Xeon).", "VASP, BEEF-vdW single point, 3 runs (54 atoms): from 9.3 min (10 k-points, spin-polarised, light settings) to 23 min (24 k-points) on 32 vCPUs, summing to 44 min.", "The learned potential PET-OMat, finite-difference Hessian to precondition DFT's relaxation, 2 runs (54 atoms): 15 to 23 s each on 4 vCPUs.", "VASP, BEEF-vdW relaxation, 2 runs (54 atoms): 61 min (10 k-points, 12 steps) and 68 min (9 k-points, 14 steps) on 32 vCPUs.", "VASP, BEEF-vdW single point with band energies (54 atoms, 15 k-points, bands at 86 k-points): 94 min on 32 vCPUs (AMD EPYC).", "Together these used 142 vCPU-hours."]}}